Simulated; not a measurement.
{"formula": "CoS2", "space_group": "Pa-3", "property": "the elastic constants, and the bulk, shear and Young's moduli", "method": {"name": "small strains, starting from the crystal as relaxed in revPBE+D3", "program": "our DFT code", "run_in": "revPBE+D3", "as_run": ["Our DFT code strained the relaxed crystal, in revPBE+D3."], "in_general": "The cell is strained slightly along each independent direction, its atoms are relaxed, and the elastic constants are read from the stresses, in the ground state's own method and magnetic order. The moduli are Hill's means for a dense polycrystal at 0 K. They say how a perfect crystal gives at first, and nothing of when it yields or breaks. Our DFT code, VASP or ABINIT gives the forces and stresses, and our own scripts fit the constants to them. Outside our DFT code they also relax the atoms, and they correct VASP's stress for its cutoff.", "caveats": ["The ground state's runs didn't search the filling of the open d or f shell, so a state of lower energy, perhaps with a gap, may have been missed."]}, "notes": ["Our DFT code strained the relaxed crystal, in revPBE+D3."], "structure": {"cell": {"a": 5.404}, "sites": [["Co", "4a", 0, 0, 0], ["S", "8c", 0.385, 0.385, 0.385]], "relaxed_in": "revPBE+D3", "starting_structure": "a measured one from the Crystallography Open Database"}, "values": {"bulk_modulus_in_GPa": 129, "shear_modulus_in_GPa": 91, "Young's_modulus_in_GPa": 221}, "notes_on_the_results": {"notes": ["Elastic constants in GPa (atoms relaxed under strains of about 2%): C₁₁ = 264, C₁₂ = 61.2, C₄₄ = 85.2.", "A polycrystal, by Hill's mean: bulk modulus 129 GPa, shear modulus 91.3 GPa, Young's modulus 221 GPa, Poisson's ratio 0.21."]}, "run_times": {"this_calculation": ["Our DFT code, revPBE+D3 relaxation in a fixed cell for the elastic constants, 3 runs (12 atoms, 13×13×13 k-mesh, spin-polarised): from 27 s (3 steps) to 4.3 min (4 steps) on 16 vCPUs (AMD EPYC), summing to 8.3 min."]}}